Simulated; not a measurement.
{"subject": "Diffusion of one B adatom on monolayer 1T-PtSe₂", "series": ["Adatoms on monolayer 1T-PtSe₂, in which the adatom changes", "B adatoms on free-standing monolayers, in which the monolayer changes"], "substrate": "The cell has Pt₁₆Se₃₂ and one adatom, in 14.74 × 14.74 Å at 60°, and is 18.2 Å high. The sheet is free-standing, with no atom held, and its unstrained r²SCAN+rVV10 lattice constant is 3.684 Å. The clean slab was relaxed in each semilocal method, also from one random shake, which found nothing lower by over 0.02 eV.", "method": {"r²SCAN+rVV10": "Plane-wave PAW in the DFT code, with a cutoff of 570 eV (the middle of a smooth one), 2 × 2 k-points centred on Γ, Gaussian smearing of 0.01 eV extrapolated to zero, and a dipole correction. Spin is collinear, with a free moment. Each site and saddle is converged to 0.03 eV/Å on DFT's own forces, and each saddle's DFT curvature along its path is negative or nearly zero, unless a doubt says otherwise. Forces had an SCF tolerance of 1e-6 eV an atom, which is looser than the default. Each energy had the default, and the program's search for lower electronic states.", "rev-vdW-DF2": "Converged in the same way at its own lattice constant (+0.9%), with a cutoff of 420 eV. Its points began at r²SCAN+rVV10's, and it had no search of its own for other sites or paths.", "PBEsol": "Converged in the same way at its own lattice constant (+0.4%), with a cutoff of 420 eV. Its points began at r²SCAN+rVV10's, and it had no search of its own for other sites or paths.", "HSE06+D3(BJ)": "Single points on r²SCAN+rVV10's structures, at 420 eV, with the search for lower electronic states. D3 has its published weights, under which its coefficients can jump along a path, so the barriers are HSE06's without it. Only each route's highest saddle was repeated.", "search": "The learned potential PET-MAD-S v1.6.0 and then PET-OMat-S v1.0.0, corrected to this case's 24 r²SCAN+rVV10 points, proposed the structures. From 8 unlike places it found 3 sites and traced 5 paths between sites. Exchange with the surface's atoms isn't covered. Every energy here is DFT's, but which sites a saddle joins, and the stability of each point in other directions, rest on that corrected potential.", "left_out": "The energies have no zero-point or thermal part, and no spin–orbit coupling. The cell is neutral, and the surface has no defects but those named."}, "known_errors": ["Against 87 measured barriers on flat faces, mostly of metals, r²SCAN+rVV10's median error is 26% (0.08 eV), more often too high than too low, which misses our mark of 20%. Between cases that share an adatom or a substrate and differ by over 0.1 eV, it has the right order in 169 of 186 pairs, with a mean error of 47% of the mean difference. The measurements have errors too, and those of different laboratories sometimes differ severalfold. Only 9 of them aren't on metals (Ge(001), Si(001), TiO2(110), graphene), and there the median error is 31% (0.09 eV), or 26% in PBEsol.", "Against 26 measured adsorption energies of metal atoms, nearly all on metals, r²SCAN+rVV10's median error is 26% (0.53 eV; always guessing the measured median gives 15%), and it binds too strongly in 21. That misses our mark of 10%.", "A harder search from other starts, begun on another potential, was made for 10 random cases of this sort. It changed 1 of 8 barriers by over 0.03 eV (+0.03 eV), and 1 more had a value in only one of the searches. Rearranged structures are only met by chance, and it met one over 0.1 eV below the usual search's lowest in none of those cases. In one its lowest site was 0.4 eV (15%) higher.", "In 5 random cases on sheets, a wider cell changed barriers by a mean of 0.01 eV (2% of their mean size) and at most 0.02 eV, and adsorption energies by a mean of 0.03 eV (1% of their mean size) and at most 0.08 eV. In 1 case the larger cell gave no barrier."], "meanings": "An adsorption energy is from the clean slab and the free atom, and is negative where the atom binds. A barrier for hopping is the highest saddle on the lowest route that was found from the adatom's lowest site to a copy of it, less that site's energy. A structure counts as rearranged, and not as a site, if an atom of the slab has left its place, or if the adatom lies over 2 Å below where it would touch the slab from above (by covalent radii).", "doubts": ["Some of these results are doubtful; see the notes after them."], "energies_eV": {"adsorption energy": {"r²SCAN+rVV10": -3.979, "rev-vdW-DF2": -3.942, "PBEsol": -4.358, "HSE06+D3(BJ)": -4.118}, "adsorption energy in the rearranged structure": {"r²SCAN+rVV10": -4.962}}, "not_found": ["r²SCAN+rVV10 has no barrier for hopping in the easiest direction, as the paths that were tried lead down into a rearranged structure."], "agreement_between_methods": ["The adsorption energy spans 0.416 eV among these 4 methods, or 10% of their mean size.", "They agree on the sign of each energy that more than one of them gives."], "sites_and_saddles_in_r²SCAN+rVV10": {"lowest site": {"nearest_neighbours_A": "1 Se at 1.91, 1 Pt at 1.96, 1 Se at 1.98", "height_over_the_clean_slab's_outermost_atom_A": -0.0, "most_displaced_atom_of_the_slab": "Se, by 0.78 Å", "adatom's_Bader_charge_e": 0.91, "adatom's_Hirshfeld_moment_muB": 0.01, "cell's_moment_muB": 1.0, "highest_filled_and_lowest_empty_level_at_the_sampled_k_points_from_the_vacuum_eV": {"r²SCAN+rVV10": [-4.99, -4.51], "HSE06+D3(BJ)": [-5.27, -4.27]}, "atoms_around_the_adatom_A": "B 0.00 0.00 0.00; Se 1.80 0.30 0.58; Pt -0.70 -1.11 -1.46; Se -1.91 0.27 0.41; Se -0.46 1.15 -2.55; Pt 1.37 2.21 -1.13; Se -0.65 -3.20 -0.13; Se -0.48 3.36 0.12; Pt -2.29 2.21 -1.19; Se 1.32 -1.99 -2.54; Pt 3.18 -0.98 -1.14; Se 3.16 1.11 -2.50"}, "rearranged structure": {"energy_over_the_lowest_site_eV": -0.984, "nearest_neighbours_A": "1 Pt at 2.05, 1 Se at 2.09, 2 Se at 2.12", "height_over_the_clean_slab's_outermost_atom_A": -0.76, "most_displaced_atom_of_the_slab": "Pt, by 1.49 Å, with its neighbours 1 B at 2.05, 2 Se at 2.41, 1 Se at 2.47 Å", "adatom's_Bader_charge_e": 0.84, "adatom's_Hirshfeld_moment_muB": 0.0, "cell's_moment_muB": 1.0, "highest_filled_and_lowest_empty_level_at_the_sampled_k_points_from_the_vacuum_eV": {"r²SCAN+rVV10": [-5.44, -5.04]}, "atoms_around_the_adatom_A": "B 0.00 0.00 0.00; Pt 0.00 -0.14 -2.05; Se 0.00 -1.96 0.74; Se 1.71 1.01 0.74; Se -1.71 1.01 0.74; Se 0.00 2.32 -2.10; Se -2.20 -1.12 -2.14; Se 2.20 -1.12 -2.14; Pt -1.85 -3.09 -0.59; Pt 1.85 -3.10 -0.59; Pt 1.80 3.17 -0.58; Pt -1.81 3.17 -0.57; Pt 3.68 0.03 -0.52; Pt -3.69 0.03 -0.52"}}, "clean_surface": {"band_edges_on_a_Γ_centred_3x3_mesh_from_the_vacuum_eV": {"r²SCAN+rVV10": [-5.95, -4.36], "HSE06+D3(BJ)": [-6.08, -4.12]}, "the_same_at_the_k_points_of_the_adatom's_runs,_which_can_miss_the_edges": {"r²SCAN+rVV10": [-5.95, -4.35], "HSE06+D3(BJ)": [-6.08, -4.12]}}, "free_atom": {"moment_muB": {"r²SCAN+rVV10": 1.0, "rev-vdW-DF2": 1.0, "PBEsol": 1.0, "HSE06+D3(BJ)": 1.0}}, "notes_on_the_results": {"doubts": ["The search met a structure in which the atom has gone beneath the surface, or displaced or reacted with its atoms, and which is 0.98 eV lower in r²SCAN+rVV10. So any barriers are those of a metastable adatom, and the barrier to that structure, which wasn't calculated, may be lower."]}, "run_times": ["r²SCAN+rVV10 scan of a sheet's lattice constant in the DFT code (3 atoms): 21 s on 8 vCPUs (AMD EPYC).", "r²SCAN+rVV10 relaxation of a clean slab (48 atoms): 189 s on 16 vCPUs (AMD EPYC).", "search for sites and paths on the learned potential PET-MAD-S v1.6.0 (49 atoms): 545 s on 8 vCPUs (AMD EPYC).", "r²SCAN+rVV10 single points that steer the search in the DFT code, 5 runs (49 atoms): 15 to 24 s each on one H100.", "search for sites and paths on the learned potential PET-OMat-S v1.0.0, corrected to the DFT points so far, 3 runs (49 atoms): 286 to 704 s each on 8 vCPUs (AMD EPYC, Intel Xeon).", "r²SCAN+rVV10 points that settle a minimum, and its search for lower states, in the DFT code, 2 runs (49 atoms): 42 to 50 s each on one H100.", "r²SCAN+rVV10 points that settle a saddle, and its search for lower states, in the DFT code (49 atoms): 41 s on one H100.", "r²SCAN+rVV10 single point of a clean slab, with the search for lower states, in the DFT code (48 atoms): 529 s on 16 vCPUs (Intel Xeon).", "r²SCAN+rVV10 states of a free atom in the DFT code (1 atoms): 679 s on 8 vCPUs (AMD EPYC).", "r²SCAN+rVV10 single point of a clean slab, for its band edges, in the DFT code (48 atoms): 19 s on 32 vCPUs (Intel Xeon).", "rev-vdW-DF2 scan of a sheet's lattice constant in the DFT code (3 atoms): 20 s on 8 vCPUs (AMD EPYC).", "rev-vdW-DF2 relaxation of a clean slab, 2 runs (48 atoms): 35 to 145 s each on 16 vCPUs (Intel Xeon, Intel Xeon Platinum 8488C).", "rev-vdW-DF2 single point of a clean slab, with the search for lower states, in the DFT code (48 atoms): 95 s on 16 vCPUs (Intel Xeon).", "rev-vdW-DF2 states of a free atom in the DFT code (1 atoms): 83 s on 8 vCPUs (AMD EPYC).", "rev-vdW-DF2 points that settle a minimum, and its search for lower states, in the DFT code (49 atoms): 38 s on one H100.", "PBEsol scan of a sheet's lattice constant in the DFT code (3 atoms): 13 s on 8 vCPUs (AMD EPYC).", "PBEsol relaxation of a clean slab, 2 runs (48 atoms): 21 to 378 s each on 16 vCPUs (AMD EPYC, Intel Xeon).", "PBEsol single point of a clean slab, with the search for lower states, in the DFT code (48 atoms): 104 s on 16 vCPUs (Intel Xeon).", "PBEsol states of a free atom in the DFT code (1 atoms): 43 s on 8 vCPUs (AMD EPYC).", "PBEsol points that settle a minimum, and its search for lower states, in the DFT code (49 atoms): 40 s on one H100.", "HSE06+D3(BJ) single point of a clean slab, with the search for lower states, in the DFT code (48 atoms): 36 s on one H100.", "HSE06+D3(BJ) states of a free atom in the DFT code (1 atoms): 96 s on 8 vCPUs (AMD EPYC).", "HSE06+D3(BJ) single point of a clean slab, for its band edges, in the DFT code (48 atoms): 9 s on one H100.", "HSE06+D3(BJ) single points, with the search for lower states, in the DFT code (49 atoms): 42 s on one H100."]}